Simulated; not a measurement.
{"formula": "Fr3Ni2F7", "space_group": "I4/mmm", "property": "effective masses", "method": {"name": "r²SCAN+U without spin–orbit coupling or phonons, as the bare bands' conductivity masses, averaged over each edge's carriers at 300 K", "program": "The DFT code and BoltzTraP2 26.3.1"}, "notes": ["A carrier's mass is the harmonic mean over directions.", "The distance to the next band is the least at one k-point, among the states within 0.1 eV of the edge.", "Spin–orbit coupling on its heavy atoms can change the masses markedly.", "The moments are held in their order, which a real crystal may have lost at 300 K. Another order, even of nearly the same energy, can halve or double a heavy mass.", "Values are capped at 50 mₑ. A heavier mass is only rough, and the interpolation's noise can make it far too light.", "These masses can depend strongly on the U, and with the same U two codes differed by a quarter in one of our tests. Real carriers in such a crystal may hop as small polarons, which are left out.", "The remaining notes are on the crystal's structure and ground state.", "Nearly all the compounds of Fr from which the hull is built are copies of like elements' compounds, so a missing competing phase is likelier than usual.", "In our tests on five chlorides and bromides, the gap in r²SCAN with a U was up to 1.5 eV too narrow. We have tested no fluoride, whose gap may be several eV too narrow.", "With spin–orbit coupling a gap in r²SCAN+U is usually too narrow, so it needn't be nearer the real one than the gap without.", "r²SCAN+U can choose the wrong magnetic order, or give one to a crystal that really has none."], "caution": "Some of these results are doubtful; see the notes after them.", "structure": {"cell": {"a": 4.25, "c": 23.717}, "sites": [["Fr", "2a", 0, 0, 0], ["Fr", "4e", 0, 0, 0.1853], ["Ni", "4e", 0, 0, 0.4115], ["F", "2b", 0, 0, 0.5], ["F", "4e", 0, 0, 0.3288], ["F", "8g", 0, 0.5, 0.0916]], "relaxed_in": "r²SCAN+U (U = 2.4 eV on Ni)", "starting_structure": "a guess, made by putting other elements into another crystal's structure, with its cell estimated from like compounds, by learned potentials and a fit to DFT's volumes"}, "values": {"electron_mass_mₑ": 5.7, "electron_masses_by_direction_mₑ": {"in the ab plane": 3.8, "along c": "over 50"}, "electron_density_of_states_mass_mₑ": 8.7, "effective_density_of_conduction_states_at_300_K_per_cm3": 6.4e+20, "distance_to_the_next_conduction_band_of_its_spin_eV": 0.0, "hole_mass_mₑ": 3.9, "hole_masses_by_direction_mₑ": {"in the ab plane": 2.6, "along c": "over 50"}, "hole_density_of_states_mass_mₑ": 6.8, "effective_density_of_valence_states_at_300_K_per_cm3": 4.4e+20, "distance_to_the_next_valence_band_of_its_spin_eV": 0.0}, "ground_state": {"method": "r²SCAN+U", "program": "dft", "energy_above_hull_meV_per_atom": 51, "magnetic_order": "antiferromagnetic"}, "notes_on_the_results": {"notes": ["Electrons: 3.82 mₑ in the ab plane and 19000 along c, with a harmonic mean of 5.73. Their density-of-states mass, with all bands and valleys, is 8.65 mₑ. Two bands of one spin meet at the edge, to within 5 meV.", "Holes: 2.61 mₑ in the ab plane and 150 along c, with a harmonic mean of 3.88. Their density-of-states mass, with all bands and valleys, is 6.79 mₑ. At the edge's own wavevector, the next band of its spin lies 0.01 eV lower. Among the states within 0.1 eV of the edge, that vertical distance falls to zero.", "The magnetic cell is twice as large as the crystal's primitive cell. That folds the bands, so the next band can be the same one, brought from another wavevector.", "The remaining notes are on the crystal's structure and ground state.", "The ground state's band edges weren't searched for again with spin–orbit coupling, so its gap with that may be too wide."], "on_the_method": {"known_error": "We have no test on magnets or on bands as narrow as its electrons' and holes', whose masses depend strongly on the functional and the U, and whose real carriers often hop as small polarons."}}, "run_times": {"this_property": ["r²SCAN+U single point with band energies, 8 runs (24 atoms, 100 k-points, spin-polarised): from 33 s (bands at 1 k-point) to 6.8 min (bands at 199 k-points) on 16 vCPUs, summing to 21 min.", "BoltzTraP2, band interpolation and Boltzmann transport (24 atoms, 28 bands, 444 irreducible k-points): 6 s on 4 vCPUs (AMD EPYC).", "Together these used 5.6 vCPU-hours."]}}